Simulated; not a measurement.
{"formula": "MnGe2Cl6", "space_group": "C2/m", "property": "refractive index and optical absorption", "method": {"name": "r²SCAN+U+rVV10 by independent particles, moved to HSE06's gap, without excitons, local fields, phonons or spin–orbit coupling", "program": "dft", "known_error": "We have no test on magnets, and in our tests on 54 other crystals with direct gaps over 1.2 eV, it missed the refractive index measured below the gap by 3% on average."}, "notes": ["In a magnet one shift for all transitions is crude, and those within an ion's own shell, which colour many such crystals, are missing. Local fields would lower the index and the absorption most for light polarised perpendicular to its chains.", "The onsets share the error of HSE06's gap. We have no test on such magnets, and in our tests on 44 magnetic insulators of 3d metals HSE06 missed the measured gap by 0.7 eV on average.", "The remaining notes are on the crystal's structure and ground state.", "In our tests on five chlorides and bromides, the gap in r²SCAN with a U was up to 1.5 eV too narrow.", "r²SCAN+U+rVV10 can choose the wrong magnetic order, or give one to a crystal that really has none."], "caution": "The crystal's structure or ground state is in some doubt; see the notes after the results.", "values": {"refractive_index_at_long_wavelengths": 2.1, "electronic_permittivity": 4.42, "refractive_index_at_589_nm": 2.18, "refractive_index_at_589_nm_by_polarisation": {"at 30° from c": 2.1, "at 27° from a": 2.19, "along b": 2.24}, "birefringence_at_long_wavelengths": 0.119, "birefringence_at_589_nm": 0.134, "abbe_number": 21, "onset_of_direct_absorption_at_1_per_μm_eV": 3.98, "onset_above_band_gap_eV": 0.12, "onset_of_direct_absorption_at_10_per_μm_eV": 4.63, "direct_absorption_at_589_nm_per_μm": 0, "efficiency_of_an_ideal_solar_cell_0.5_μm_thick_by_direct_absorption_percent": 0.0}, "structure": {"cell": {"a": 13.597, "b": 3.792, "c": 8.187, "beta": 86.94}, "sites": [["Mn", "2a", 0, 0, 0], ["Ge", "4i", 0.3822, 0, 0.6471], ["Cl", "4i", -0.034, 0, 0.296], ["Cl", "4i", 0.2388, 0, 0.3227], ["Cl", "4i", 0.375, 0, 0.9487]], "relaxed_in": "r²SCAN+U+rVV10 (U = 1.7 eV on Mn)", "starting_structure": "a calculated one from the Alexandria database"}, "ground_state": {"method": "r²SCAN+U+rVV10", "program": "dft", "energy_above_hull_meV_per_atom": 37, "magnetic_order": "antiferromagnetic"}, "notes_on_the_results": {"notes": ["Every transition is moved up by 0.64 eV, which makes the least direct gap 3.94 eV, as in HSE06. The band gap in HSE06 is 3.87 eV, and without phonons nothing is absorbed between the two.", "The transition across r²SCAN+U+rVV10's least direct gap is allowed: its Kane energy 2|p|²/m is 1.33 eV, as a mean over polarisations.", "Some polarisation reaches 1 per μm at 3.94 eV, and at 4.41 eV all of them do, a spread of 0.47 eV. The first polarisation lies at 27° from a and the last along b, 90° apart.", "Up to 11 eV, the mean ε₂, smoothed by 0.1 eV, has peaks of 7.7 at 6.1 eV and 7.1 at 7.0 eV.", "The remaining notes are on the crystal's structure and ground state.", "The crystal's relaxation moved far from the starting structure."]}, "run_times": {"this_property": ["HSE06 single point with band energies (18 atoms, 18 k-points, bands at 7 k-points, spin-polarised): 78 s on 16 vCPUs (Intel Xeon).", "r²SCAN+U+rVV10 single point with independent-particle optics (18 atoms, 120 k-points, 60-point k-mesh for the optics, 173 bands, k·p interpolation between the k-points, spin-polarised): 1.9 min on 16 vCPUs (Intel Xeon).", "r²SCAN+U+rVV10 single point with independent-particle optics (18 atoms, 120 k-points, 1 k-point for the optics, 46 empty bands, spin-polarised): 37 s on 16 vCPUs (AMD EPYC).", "Together these used 61 vCPU-minutes."]}}